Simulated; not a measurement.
{"formula": "Th(C2O4)2·2H2O", "space_group": "C2/c", "property": "one free layer's structure and bands, and the energy to peel it off the crystal", "method": {"name": "r²SCAN+rVV10, with HSE06 for the gap that is marked so", "program": "dft", "known_error": "In our tests its exfoliation energies lay within the wide scatter of measurements for three crystals and 35% under the one measurement for a fourth, the gaps of 11 monolayers were on average a fifth narrower than tunnelling spectra give on a substrate (which itself narrows them), and the ionisation energies of three dichalcogenides were within 0.15 eV of the usual values on a substrate, so that with the narrow gaps their affinities came out 0.4 to 0.6 eV too large, while wide-gap BN's ionisation energy was 1.5 eV too small. Those tests were all without HSE06."}, "notes": ["The layers touch through hydrogen atoms and may be held by hydrogen bonds, which hold none of the crystals in our tests.", "The layer's other figures leave out spin–orbit coupling.", "The shortest contact between the crystal's layers is H–O.", "The layer was relaxed with about 14 Å of vacuum between its images, keeping its symmetry, and wasn't tested for distortions or unstable vibrations. Its cell is converged to about 0.3% by its stress, with any steps made between relaxations in fixed cells.", "The space group and the ground state are the bulk crystal's, as are the sizes of the errors in the later notes, though their warnings about the method hold for the layer too.", "The remaining notes are on the crystal's structure and ground state.", "The gap in r²SCAN+rVV10 is typically 20 to 30% too narrow, by our tests."], "caution": "Some of these results are doubtful; see the notes after them.", "structure": {"free_layer": {"layer_group_in_its_standard_setting": "p2/b11", "cell": {"a": 8.708, "b": 9.456, "gamma": 90.0}, "columns": ["element", "x", "y", "height_Å"], "atoms": [["Th", 0.2456, 0.25, 0.0], ["Th", 0.7544, 0.75, 0.0], ["H", 0.2719, 0.3413, -2.883], ["H", 0.7281, 0.8413, -2.883], ["H", 0.3391, 0.1911, -2.826], ["H", 0.6609, 0.6911, -2.826], ["H", 0.3391, 0.3089, 2.826], ["H", 0.6609, 0.8089, 2.826], ["H", 0.2719, 0.1587, 2.883], ["H", 0.7281, 0.6587, 2.883], ["C", 0.4682, 0.5279, -0.67], ["C", 0.5318, 0.0279, -0.67], ["C", 0.0403, 0.9656, -0.605], ["C", 0.9597, 0.4655, -0.605], ["C", 0.0403, 0.5345, 0.605], ["C", 0.9597, 0.0345, 0.605], ["C", 0.4682, 0.9721, 0.67], ["C", 0.5318, 0.4721, 0.67], ["O", 0.2474, 0.2452, -2.635], ["O", 0.7526, 0.7452, -2.635], ["O", 0.364, 0.4566, -1.206], ["O", 0.636, 0.9566, -1.206], ["O", 0.4735, 0.1397, -1.112], ["O", 0.5265, 0.6397, -1.112], ["O", 0.02, 0.3551, -1.058], ["O", 0.98, 0.8551, -1.058], ["O", 0.1582, 0.026, -1.031], ["O", 0.8418, 0.526, -1.031], ["O", 0.1582, 0.474, 1.031], ["O", 0.8418, 0.974, 1.031], ["O", 0.02, 0.1449, 1.058], ["O", 0.98, 0.6449, 1.058], ["O", 0.4735, 0.3603, 1.112], ["O", 0.5265, 0.8603, 1.112], ["O", 0.364, 0.0434, 1.206], ["O", 0.636, 0.5434, 1.206], ["O", 0.2474, 0.2548, 2.635], ["O", 0.7526, 0.7548, 2.635]], "relaxed_in": "r²SCAN+rVV10"}, "bulk_crystal": {"cell": {"a": 9.95, "b": 8.611, "c": 9.644, "beta": 90.98}, "sites": [["Th", "4e", 0, 0.2455, 0.25], ["H", "8f", 0.196, 0.2522, 0.6452], ["H", "8f", 0.2083, 0.1284, 0.768], ["C", "8f", 0.0509, 0.4536, 0.5436], ["C", "8f", 0.0685, 0.0317, 0.9769], ["O", "8f", 0.0839, 0.3223, 0.4988], ["O", "8f", 0.0933, 0.484, 0.1526], ["O", "8f", 0.1074, 0.0145, 0.3598], ["O", "8f", 0.1289, 0.1217, 0.0571], ["O", "8f", 0.2476, 0.2848, 0.278]], "relaxed_in": "r²SCAN+rVV10", "starting_structure": "a measured one from the Crystallography Open Database"}}, "values": {"exfoliation_energy_meV_per_Å2": 30.1, "exfoliation_energy_meV_per_atom": 66, "exfoliation_energy_without_relaxing_the_layer_meV_per_Å2": 42.6, "layer_band_gap_eV": 3.85, "layer_gap_is_direct": true, "layer_valence_top_at": "Γ", "layer_conduction_bottom_at": "Γ", "layer_band_gap_hse06_eV": 5.18, "layer_band_gap_with_spin_orbit_eV": 3.81, "layer_ionisation_energy_eV": 6.79, "layer_electron_affinity_eV": 2.95, "layer_magnetic_order": "none", "layer_thickness_between_outermost_nuclei_Å": 5.77, "layer_strain_when_freed_percent": {"least": -1.9, "greatest": 1.1}, "layer_spacing_in_the_crystal_Å": 4.97, "shortest_contact_between_layers_Å": 1.83}, "ground_state": {"method": "r²SCAN+rVV10", "program": "dft", "energy_above_hull_meV_per_atom": 68, "magnetic_order": "none"}, "notes_on_the_results": {"notes": ["The layer changes its shape when it's freed, with atoms moving by up to 0.6 Å.", "Where the edges lie is less sure than the gap, since other valleys may come close.", "In HSE06, by the DFT code, at the same positions and without spin–orbit coupling, the layer's gap is 5.18 eV, direct or nearly so. The crystal's gap in HSE06 is 5.18 eV.", "In the DFT code's r²SCAN+rVV10, the layer's gap is 3.81 eV with spin–orbit coupling and 3.85 eV without."]}, "run_times": {"this_property": ["r²SCAN+rVV10 single point, 12 runs (38 atoms): from 9 s to 15 s (both of those: 54 k-points) on 16 vCPUs (AMD EPYC), summing to 2.3 min.", "r²SCAN+rVV10 relaxation in a fixed cell, 6 runs (38 atoms): from 24 s (9 k-points, cell with vacuum, 7 steps) to 59 s (54 k-points, 18 steps) on 16 vCPUs (AMD EPYC), summing to 3.5 min.", "r²SCAN+rVV10 single point with band energies, 2 runs (38 atoms, 9 k-points, cell with vacuum): 18 s (bands at 10 k-points) and 23 s (bands at 26 k-points) on 16 vCPUs (AMD EPYC).", "HSE06 single point with band energies (38 atoms, 4 k-points, bands at 1 k-point, cell with vacuum): 33 s on 32 vCPUs (AMD EPYC).", "HSE06 single point with band energies (38 atoms, 16 k-points, bands at 3 k-points): 28 s on 16 vCPUs (AMD EPYC).", "r²SCAN+rVV10 single point with band energies, 2 runs (38 atoms, 9 k-points, cell with vacuum): 17 s (bands at 10 k-points) and 25 s (bands at 26 k-points) on 16 vCPUs (AMD EPYC).", "r²SCAN+rVV10 single point (38 atoms, 9 k-points, cell with vacuum): 14 s on 16 vCPUs (AMD EPYC).", "r²SCAN+rVV10+SOC single point with band energies (38 atoms, 9 k-points, bands at 11 k-points, cell with vacuum): 43 s on 16 vCPUs (AMD EPYC).", "Together these used 2.6 vCPU-hours."]}}